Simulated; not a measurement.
{"formula": "Cs3Ce2PuSe6", "space_group": "C2/m", "property": "band gap", "method": {"name": "HSE06, without phonons or spin–orbit coupling", "program": "dft", "known_error": "We have no test on such magnets, and in our tests on four magnetic dioxides of actinides HSE06 missed the measured gap by 0.3 eV on average."}, "notes": ["The least direct gap is taken within one spin.", "HSE06 with spin–orbit coupling isn't set up here for magnets.", "Spin–orbit coupling, which is left out, splits a partly filled f shell, and may change this gap markedly.", "Coordinates of k are in the reciprocal axes of the conventional cell.", "The remaining notes are on the crystal's structure and ground state.", "r²SCAN leaves the 4f electron of trivalent Ce at the Fermi level, which can make an insulator a metal. A partly filled 4f shell has several states in r²SCAN, and a calculation can end in one that is up to 0.1 eV per atom above the lowest.", "A partly filled 5f shell has several states in r²SCAN, and a calculation can end in one that is up to 0.1 eV per atom above the lowest, with another gap and another ranking of the magnetic orders.", "r²SCAN puts the filled 5f levels of plutonium too high and the empty ones too low, so the real gap may be much wider than r²SCAN's.", "r²SCAN+rVV10 can choose the wrong magnetic order, or give one to a crystal that really has none."], "caution": "Some of these results are doubtful; see the notes after them.", "values": {"band_gap_eV": 2.34, "gap_type": "indirect", "valence_top_at": "Γ", "conduction_bottom_at": "zone-boundary point k = (0, 1, 0)", "least_direct_gap_eV": 2.66, "least_direct_gap_at": "zone-boundary point k = (0, 1, 0)", "band_gap_with_spin_orbit_eV": null}, "structure": {"cell": {"a": 7.577, "b": 13.18, "c": 8.678, "beta": 107.01}, "sites": [["Cs", "2a", 0, 0, 0], ["Cs", "4g", 0, 0.3321, 0], ["Ce", "4h", 0, 0.1665, 0.5], ["Pu", "2d", 0, 0.5, 0.5], ["Se", "4i", 0.2348, 0, 0.6908], ["Se", "8j", 0.2272, 0.335, 0.69]], "relaxed_in": "r²SCAN+rVV10", "starting_structure": "a calculated one from the Alexandria database"}, "ground_state": {"method": "r²SCAN+rVV10", "program": "dft", "energy_above_hull_meV_per_atom": 1, "band_gap_eV": 0.42, "magnetic_order": "ferromagnetic", "kind_of_order_is_decided_in_this_method": false}, "notes_on_the_results": {"notes": ["Both edges belong to the majority spin.", "HSE06's state is the lower of two that were found with the d or f orbitals filled differently, by 6 meV per atom.", "The remaining notes are on the crystal's structure and ground state.", "The ground state's moments on plutonium are the spins alone, without the orbital moments that spin–orbit coupling brings. The real moments on plutonium, and their order, may be quite different, or they may vanish.", "The magnetic order is undecided, since the states that were compared may fill their orbitals differently."]}, "run_times": {"this_property": ["HSE06 single point with band energies, with its SCF unconverged (12 atoms, 3×3×3 k-mesh, bands at 7 k-points, spin-polarised): 2.4 min on 16 vCPUs (Intel Xeon).", "HSE06 single point with band energies, 2 runs (12 atoms, 3×3×3 k-mesh, bands at 7 k-points, spin-polarised): 17 to 21 min each on 16 vCPUs (Intel Xeon).", "PBEsol+U single point, 2 runs (12 atoms, 8 k-points, spin-polarised): 41 s to 6.5 min each on 4 vCPUs (Intel Xeon).", "PBEsol+U search for the lowest filling of the orbitals (12 atoms, 8 k-points, spin-polarised, light settings): 3.5 min on 4 vCPUs (Intel Xeon).", "Together these used 11 vCPU-hours."]}}